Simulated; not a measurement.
{"material": "amorphous Nb₂O₅", "defect": "Ag in place of Nb", "method": "These results are calculated by density functional theory, in the hybrid HSE06 unless a key names another functional. The film is modelled by 6 periodic cells, with no surface, which were chosen from 8 for a low energy and a wide gap. First the learned potential PET-MAD-S 1.6 quenched them from the melt at about 60 K/ps, with springs to keep hot anions from pairing. r²SCAN then aged each by keeping whichever of over 100 local disturbances lowered it, and r²SCAN+rVV10 relaxed it to zero stress. Plain r²SCAN then relaxed its atoms once more. Each site is a random Nb atom of a cell. The film only relaxes about the defect, and isn't melted or annealed with it, so an impurity that was there during growth may be bonded otherwise. Our plane-wave PAW DFT code relaxed each charge at fixed volume and spin, first in r²SCAN (500 eV) from distorted starts and from the neighbouring charges' structures, and then in HSE06 (450 eV) from the best of those, at Γ. Spin–orbit coupling and zero-point motion are left out. Charged cells have Kumagai and Oba's correction, and vertical levels that of Gake et al., both in our own code, with the film's dielectric constants from perturbation theory in r²SCAN, at Γ in one to three of its cells.", "known_error": "In our tests, mostly on vacancies, H and main-group guests in oxides and nitrides, a site's thermodynamic level in HSE06 moved by 0.05 eV in VASP at the same structures (root mean square), by 0.2 in a cell four times as large, and by 0.2 with 60% more starts, which moved a mean of six sites by 0.1. Most hardly moved, and a few by 1 eV or more. Those starts moved HSE06's vertical levels by 0.4 eV, and formation energies in both HSE06 and r²SCAN by 0.2, apart from two sites in Si₃N₄. Where we compared them, HSE06's gaps of such cells lay from about 1.5 eV under measured ones (SiO₂ and AlN) to about 1 over (Nb₂O₅), so whether a level near an edge is in a real film's gap isn't settled.", "check_against_measurements": "In HSE06, eleven vertical levels in amorphous oxides were 0.9 eV from measured absorption, photoemission and detrapping energies (root mean square), which misses our bar of 0.6, though an absorption also has the attraction that these leave out. The error in a change was 1.2 eV, against 2.1 for predicting none. HSE06's thermodynamic levels in two silicate glasses failed against redox potentials in melts: under 80% of pairs were in order, and changes were worse than predicting none. A melt compensates each charge and these cells don't, and the errors follow the defect's charge, by about 1 eV for each unit.", "warnings": ["Some of these results are doubtful; see the notes after them."], "definitions": "A level is the Fermi level at which two relaxed charges are equal in energy, whatever barrier lies between them. A vertical level keeps the atoms of its first charge, and has no attraction between electron and hole. Each method's edges are its own highest filled and lowest empty levels of the same cell with nothing added. They can be tail states, and they and the film's own traps can lie on the miscoordinated atoms that a fast quench leaves. U is the level at which a charge gains an electron less that at which it loses one. It is given only at sites where every carrier is on or beside the defect, and the spin on the Ag changes in both steps with no bond between anions made or broken, so its mean needn't be the difference of the mean levels. A carrier counts as spread if under about half of it lies in a sphere of 15 atoms' volume. So small a cell can't hold a shallow, hydrogen-like state. A state with no unpaired electron is spin-restricted. Each method has its own state of each charge, which is the lowest that it found, except that one with a spread carrier has to be 0.7 eV lower to count, and one with a carrier trapped elsewhere 0.5 eV. Charges that weren't tried can be lower, as the film itself can trap further carriers. A bond is any contact within 0.45 Å of the covalent radii's sum that no third atom bridges at over 80°. Formation energies have the Fermi level at the method's own valence edge, and exchange atoms with fcc Ag and bcc Nb. They leave out what the glass itself gained, where undoing the defect shows a gain. If the Ag held all the change, its formal valence would be the charge plus 5.", "charges_tried": ["0", "−1", "−2", "−3", "−4"], "sites": 6, "levels": [{"charges": "0/−1", "above_valence_edge_in_hse06_ev": {"mean": 1.68, "standard_deviation": 0.42, "sites": 6}, "below_conduction_edge_in_hse06_ev": {"mean": 2.63, "standard_deviation": 0.37, "sites": 6}, "above_valence_edge_by_site_in_hse06_ev": [1.59, 1.64, 2.41, 1.26, 1.34, 1.86], "above_valence_edge_where_all_carriers_are_on_or_beside_the_defect_in_hse06_ev": {"mean": 1.54, "standard_deviation": 0.24, "sites": 5}, "above_valence_edge_in_r2scan_ev": {"mean": 1.09, "standard_deviation": 0.14, "sites": 6}, "notes_on_hse06": ["At 3 of the 6 sites the spin changes on the atoms beside the Ag, and hardly on the Ag itself.", "At 1 of the 6 sites a carrier lies mainly on the film's atoms beyond the defect's first neighbours at charge 0, in a trap that the film has anyway or that the defect made."]}, {"charges": "−1/−2", "above_valence_edge_in_hse06_ev": {"mean": 2.18, "standard_deviation": 0.26, "sites": 6}, "below_conduction_edge_in_hse06_ev": {"mean": 2.13, "standard_deviation": 0.28, "sites": 6}, "above_valence_edge_by_site_in_hse06_ev": [2.33, 1.84, 1.91, 2.2, 2.52, 2.29], "above_valence_edge_in_r2scan_ev": {"mean": 1.08, "standard_deviation": 0.29, "sites": 6}, "notes_on_hse06": ["At 3 of the 6 sites the spin changes on the atoms beside the Ag, and hardly on the Ag itself.", "At 1 of the 6 sites neither charge is the lowest anywhere in the gap."]}, {"charges": "−2/−3", "above_valence_edge_in_hse06_ev": {"mean": 1.95, "standard_deviation": 0.13, "sites": 6}, "below_conduction_edge_in_hse06_ev": {"mean": 2.36, "standard_deviation": 0.18, "sites": 6}, "above_valence_edge_by_site_in_hse06_ev": [2.05, 1.84, 1.77, 2.02, 2.09, 1.96], "above_valence_edge_in_r2scan_ev": {"mean": 1.3, "standard_deviation": 0.12, "sites": 6}, "notes_on_hse06": ["At 2 of the 6 sites neither charge is the lowest anywhere in the gap."]}, {"charges": "−3/−4", "above_valence_edge_in_hse06_ev": {"mean": 2.24, "standard_deviation": 0.24, "sites": 6}, "below_conduction_edge_in_hse06_ev": {"mean": 2.07, "standard_deviation": 0.26, "sites": 6}, "above_valence_edge_by_site_in_hse06_ev": [2.51, 2.39, 2.42, 2.08, 1.9, 2.14], "above_valence_edge_in_r2scan_ev": {"mean": 1.68, "standard_deviation": 0.2, "sites": 6}}, {"charges": "0/−2", "above_valence_edge_in_hse06_ev": {"mean": 1.93, "standard_deviation": 0.17, "sites": 6}, "below_conduction_edge_in_hse06_ev": {"mean": 2.38, "standard_deviation": 0.13, "sites": 6}, "above_valence_edge_by_site_in_hse06_ev": [1.96, 1.74, 2.16, 1.73, 1.93, 2.08], "above_valence_edge_where_all_carriers_are_on_or_beside_the_defect_in_hse06_ev": {"mean": 1.89, "standard_deviation": 0.15, "sites": 5}, "above_valence_edge_in_r2scan_ev": {"mean": 1.09, "standard_deviation": 0.12, "sites": 6}, "notes_on_hse06": ["At 1 of the 6 sites a carrier lies mainly on the film's atoms beyond the defect's first neighbours at charge 0, in a trap that the film has anyway or that the defect made."]}, {"charges": "−1/−3", "above_valence_edge_in_hse06_ev": {"mean": 2.07, "standard_deviation": 0.19, "sites": 6}, "below_conduction_edge_in_hse06_ev": {"mean": 2.24, "standard_deviation": 0.22, "sites": 6}, "above_valence_edge_by_site_in_hse06_ev": [2.19, 1.84, 1.84, 2.11, 2.31, 2.13], "above_valence_edge_in_r2scan_ev": {"mean": 1.19, "standard_deviation": 0.15, "sites": 6}}, {"charges": "−2/−4", "above_valence_edge_in_hse06_ev": {"mean": 2.1, "standard_deviation": 0.1, "sites": 6}, "below_conduction_edge_in_hse06_ev": {"mean": 2.22, "standard_deviation": 0.15, "sites": 6}, "above_valence_edge_by_site_in_hse06_ev": [2.28, 2.11, 2.09, 2.05, 2.0, 2.05], "above_valence_edge_in_r2scan_ev": {"mean": 1.49, "standard_deviation": 0.12, "sites": 6}}, {"charges": "0/−3", "above_valence_edge_in_hse06_ev": {"mean": 1.94, "standard_deviation": 0.11, "sites": 6}, "below_conduction_edge_in_hse06_ev": {"mean": 2.37, "standard_deviation": 0.1, "sites": 6}, "above_valence_edge_by_site_in_hse06_ev": [1.99, 1.78, 2.03, 1.83, 1.99, 2.04], "above_valence_edge_where_all_carriers_are_on_or_beside_the_defect_in_hse06_ev": {"mean": 1.92, "standard_deviation": 0.11, "sites": 5}, "above_valence_edge_in_r2scan_ev": {"mean": 1.16, "standard_deviation": 0.08, "sites": 6}, "notes_on_hse06": ["At 1 of the 6 sites a carrier lies mainly on the film's atoms beyond the defect's first neighbours at charge 0, in a trap that the film has anyway or that the defect made."]}, {"charges": "−1/−4", "above_valence_edge_in_hse06_ev": {"mean": 2.13, "standard_deviation": 0.1, "sites": 6}, "below_conduction_edge_in_hse06_ev": {"mean": 2.19, "standard_deviation": 0.15, "sites": 6}, "above_valence_edge_by_site_in_hse06_ev": [2.29, 2.02, 2.03, 2.1, 2.17, 2.13], "above_valence_edge_in_r2scan_ev": {"mean": 1.36, "standard_deviation": 0.1, "sites": 6}}], "vertical_levels": [{"from_charge": "0", "to_charge": "−1", "above_valence_edge_in_hse06_ev": {"mean": 2.87, "standard_deviation": 0.16, "sites": 4}, "below_conduction_edge_in_hse06_ev": {"mean": 1.41, "standard_deviation": 0.12, "sites": 4}, "above_valence_edge_by_site_in_hse06_ev": [2.75, 2.83, null, 2.79, 3.1, null], "notes_on_hse06": ["At 2 of the 6 sites there is no value, as a carrier lay away from the defect, the orbital nearest the gap wasn't the defect's, the changed state wasn't found on it, or a calculation failed. The mean leaves such sites out."]}, {"from_charge": "−1", "to_charge": "0", "above_valence_edge_in_hse06_ev": {"mean": 0.51, "standard_deviation": 0.16, "sites": 5}, "below_conduction_edge_in_hse06_ev": {"mean": 3.8, "standard_deviation": 0.22, "sites": 5}, "above_valence_edge_by_site_in_hse06_ev": [0.61, 0.53, 0.37, 0.7, 0.32, null], "notes_on_hse06": ["At 1 of the 6 sites there is no value, as a carrier lay away from the defect, the orbital nearest the gap wasn't the defect's, the changed state wasn't found on it, or a calculation failed. The mean leaves such sites out."]}, {"from_charge": "−1", "to_charge": "−2", "above_valence_edge_in_hse06_ev": {"mean": 3.66, "standard_deviation": 0.48, "sites": 5}, "below_conduction_edge_in_hse06_ev": {"mean": 0.65, "standard_deviation": 0.48, "sites": 5}, "above_valence_edge_by_site_in_hse06_ev": [3.37, 3.33, 3.25, 4.07, 4.28, null], "notes_on_hse06": ["At 1 of the 6 sites there is no value, as a carrier lay away from the defect, the orbital nearest the gap wasn't the defect's, the changed state wasn't found on it, or a calculation failed. The mean leaves such sites out."]}, {"from_charge": "−2", "to_charge": "−1", "above_valence_edge_in_hse06_ev": {"mean": 1.02, "standard_deviation": 0.15, "sites": 3}, "below_conduction_edge_in_hse06_ev": {"mean": 3.27, "standard_deviation": 0.2, "sites": 3}, "above_valence_edge_by_site_in_hse06_ev": [1.2, null, null, 0.92, 0.94, null], "notes_on_hse06": ["At 3 of the 6 sites there is no value, as a carrier lay away from the defect, the orbital nearest the gap wasn't the defect's, the changed state wasn't found on it, or a calculation failed. The mean leaves such sites out."]}, {"from_charge": "−2", "to_charge": "−3", "above_valence_edge_in_hse06_ev": {"mean": 3.18, "standard_deviation": 0.23, "sites": 3}, "below_conduction_edge_in_hse06_ev": {"mean": 1.15, "standard_deviation": 0.28, "sites": 3}, "above_valence_edge_by_site_in_hse06_ev": [null, 3.1, 3.0, null, null, 3.44], "notes_on_hse06": ["At 3 of the 6 sites there is no value, as a carrier lay away from the defect, the orbital nearest the gap wasn't the defect's, the changed state wasn't found on it, or a calculation failed. The mean leaves such sites out."]}, {"from_charge": "−3", "to_charge": "−2", "above_valence_edge_in_hse06_ev": {"mean": 0.69, "standard_deviation": 0.1, "sites": 6}, "below_conduction_edge_in_hse06_ev": {"mean": 3.62, "standard_deviation": 0.12, "sites": 6}, "above_valence_edge_by_site_in_hse06_ev": [0.69, 0.8, 0.78, 0.67, 0.71, 0.51]}, {"from_charge": "−3", "to_charge": "−4", "above_valence_edge_in_hse06_ev": {"mean": 3.51, "standard_deviation": 0.1, "sites": 6}, "below_conduction_edge_in_hse06_ev": {"mean": 0.81, "standard_deviation": 0.1, "sites": 6}, "above_valence_edge_by_site_in_hse06_ev": [3.47, 3.56, 3.65, 3.5, 3.52, 3.34]}, {"from_charge": "−4", "to_charge": "−3", "above_valence_edge_in_hse06_ev": {"mean": 1.04, "standard_deviation": 0.2, "sites": 6}, "below_conduction_edge_in_hse06_ev": {"mean": 3.27, "standard_deviation": 0.18, "sites": 6}, "above_valence_edge_by_site_in_hse06_ev": [1.09, 1.07, 1.34, 0.83, 0.81, 1.12]}], "u_by_charge_in_hse06_ev": {"−1": {"mean": 0.74, "sites": 1}, "−3": {"mean": 0.46, "standard_deviation": 0.25, "sites": 3}}, "states_in_hse06": [{"charge": "0", "sites_by_where_its_carriers_lie": {"on or beside the defect": 5, "some trapped elsewhere in the film": 1}, "sites_where_it_is_the_lowest_of_the_charges_tried_somewhere_in_the_gap": 6, "sites_by_unpaired_electrons": {"0": 5, "2": 1}, "sites_by_element_with_most_spin": {"O": 1}, "sites_with_a_new_bond_between_anions": {"O–O": 6}, "the_guests_spin_and_bonds_are_of": "the 5 of these sites with no carrier elsewhere", "bonds_of_the_added_Ag": {"O": {"mean_number": 3.8, "mean_length_angstrom": 2.11}}, "formation_energy_in_r2scan_ev": {"mean": 11.33, "standard_deviation": 0.42, "sites": 6}}, {"charge": "−1", "sites_by_where_its_carriers_lie": {"on or beside the defect": 6}, "sites_where_it_is_the_lowest_of_the_charges_tried_somewhere_in_the_gap": 5, "sites_by_unpaired_electrons": {"1": 6}, "sites_by_element_with_most_spin": {"Ag": 3, "O": 3}, "sites_with_a_new_bond_between_anions": {"O–O": 6}, "spin_on_the_added_Ag_where_the_state_has_unpaired_electrons": {"mean": 0.27, "standard_deviation": 0.28, "sites": 6}, "bonds_of_the_added_Ag": {"O": {"mean_number": 3.8, "mean_length_angstrom": 2.23}}, "formation_energy_in_r2scan_ev": {"mean": 12.42, "standard_deviation": 0.44, "sites": 6}}, {"charge": "−2", "sites_by_where_its_carriers_lie": {"on or beside the defect": 6}, "sites_where_it_is_the_lowest_of_the_charges_tried_somewhere_in_the_gap": 0, "sites_by_unpaired_electrons": {"0": 6}, "sites_with_a_new_bond_between_anions": {"O–O": 3}, "bonds_of_the_added_Ag": {"O": {"mean_number": 3.8, "mean_length_angstrom": 2.12}}, "formation_energy_in_r2scan_ev": {"mean": 13.5, "standard_deviation": 0.43, "sites": 6}}, {"charge": "−3", "sites_by_where_its_carriers_lie": {"on or beside the defect": 6}, "sites_where_it_is_the_lowest_of_the_charges_tried_somewhere_in_the_gap": 4, "sites_by_unpaired_electrons": {"1": 6}, "sites_by_element_with_most_spin": {"Ag": 6}, "spin_on_the_added_Ag_where_the_state_has_unpaired_electrons": {"mean": 0.53, "standard_deviation": 0.02, "sites": 6}, "bonds_of_the_added_Ag": {"O": {"mean_number": 4.5, "mean_length_angstrom": 2.15}}, "formation_energy_in_r2scan_ev": {"mean": 14.81, "standard_deviation": 0.38, "sites": 6}}, {"charge": "−4", "sites_by_where_its_carriers_lie": {"on or beside the defect": 6}, "sites_where_it_is_the_lowest_of_the_charges_tried_somewhere_in_the_gap": 6, "sites_by_unpaired_electrons": {"0": 6}, "bonds_of_the_added_Ag": {"O": {"mean_number": 4.2, "mean_length_angstrom": 2.29}}, "formation_energy_in_r2scan_ev": {"mean": 16.49, "standard_deviation": 0.4, "sites": 6}}], "film": {"cells": 6, "atoms_in_a_cell": {"Nb": 30, "O": 75}, "atoms_of_all_its_cells_by_number_of_bonds_in_r2scan": {"Nb": {"4": 2, "5": 55, "6": 112, "7": 11}, "O": {"1": 3, "2": 316, "3": 127, "4": 4}}, "density_in_r2scan_rvv10_g_per_cm3": 4.32, "static_dielectric_constant_in_r2scan": 28.46, "electronic_dielectric_constant_in_r2scan": 4.97, "gap_in_hse06_ev": 4.31, "gap_in_r2scan_ev": 3.21, "cells_found_to_trap_one_hole_stably_with_nothing_added_in_hse06": "6 of 6", "level_of_that_hole_above_valence_edge_in_hse06_ev": {"mean": 1.13, "standard_deviation": 0.15, "sites": 6}, "cells_found_to_trap_one_electron_stably_with_nothing_added_in_hse06": "6 of 6", "level_of_that_electron_above_valence_edge_in_hse06_ev": {"mean": 3.94, "standard_deviation": 0.12, "sites": 6}}, "notes_on_the_results": {"warnings": ["A later check found that this learned potential's quench tends to leave Nb₂O₅ too open. We haven't tested how that affects the defects."]}, "run_times": ["a batch of r²SCAN relaxations in our DFT code, 263 runs (105 atoms): 14 to 1,058 s each on 16 vCPUs (AMD EPYC, Intel Xeon).", "a batch of HSE06 relaxations in our DFT code, 68 runs (105 atoms): 58 to 1,977 s each on 16 vCPUs (AMD EPYC).", "a batch of HSE06 single points in our DFT code, 6 runs (105 atoms): 339 to 691 s each on 16 vCPUs (AMD EPYC)."]}